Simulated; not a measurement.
{"formula": "CeNiIn", "space_group": "P-62m", "property": "electric field gradients and quadrupole couplings", "method": {"name": "r²SCAN", "program": "our DFT code", "known_error": "In our tests on 74 crystals, none a known magnet or with a U, 83 quadrupole couplings lay typically 10% from the measured ones, but small ones can be far off, and in four salts with nearly degenerate d orbitals Fe's Mössbauer splittings were mostly 1.6 to 3 times too large."}, "notes": ["The gradients are for atoms at rest. Vzz is the tensor's principal value of largest size. A coupling is the size of eQVzz/h, for the isotope's tabulated quadrupole moment Q (Stone, IAEA, INDC(NDS)-0833, 2021). A site's number counts its element's sites in the structure's order.", "Spin–orbit coupling is left out, which can move the gradients at and beside Ce and In. In our tests it moved some heavy elements' by next to nothing, and Bi's in Bi₂Se₃ by over half.", "The remaining notes are on the crystal's structure and ground state.", "r²SCAN leaves the 4f electron of trivalent Ce at the Fermi level, which can make an insulator a metal. A partly filled 4f shell has several states in r²SCAN, and a calculation can end in one that is up to 0.1 eV per atom above the lowest."], "caution": "Some of these results are doubtful; see the notes after them.", "structure": {"cell": {"a": 7.491, "c": 3.922}, "sites": [["Ce", "3f", 0.4171, 0, 0], ["Ni", "1a", 0, 0, 0], ["Ni", "2d", "1/3", "2/3", 0.5], ["In", "3g", 0.7548, 0, 0.5]], "relaxed_in": "r²SCAN", "starting_structure": "a calculated one from the Materials Project"}, "values": {"sites": {"Ce": {"Vzz_1e21_V_per_m2": null}, "Ni1": {"Vzz_1e21_V_per_m2": 2.66, "asymmetry": 0.04, "isotope": "61Ni", "quadrupole_coupling_size_MHz": 10.4, "highest_NQR_line_MHz": 5.21}, "Ni2": {"Vzz_1e21_V_per_m2": 8.77, "asymmetry": 0.11, "isotope": "61Ni", "quadrupole_coupling_size_MHz": 34.3, "highest_NQR_line_MHz": 17.2}, "In": {"Vzz_1e21_V_per_m2": -3.21, "asymmetry": 0.57, "Vzz_axis": "at right angles to c", "isotope": "115In", "quadrupole_coupling_size_MHz": 60.0, "highest_NQR_line_MHz": 9.73}}}, "ground_state": {"method": "r²SCAN", "program": "our DFT code", "energy_above_hull_meV_per_atom": 0, "magnetic_order": "antiferromagnetic", "kind_of_order_is_decided_in_this_method": false}, "notes_on_the_results": {"notes": ["In 10²¹ V/m², Vzz comes out as +5.86 (asymmetry 0.41) at Ce. That isn't given as a value, since the f shell may be partly filled, and this calculation can't be relied on for which of its orbitals are filled.", "By Löwdin's projections, In's p orbital along the axis of Vzz holds 0.82 electrons, and the two across it 0.76 each on average. These counts move charge from anions to cations, so they compare only between sites with like neighbours, and to about 0.03 electron. In our tests an imbalance of under 0.2 electron followed the gradient poorly.", "The gradient at Ni1 and Ni2 is less sure than the known error says. In our repeats of gradients over 0.3 × 10²¹ V/m² that passed our other checks, our DFT code's and VASP's sizes differed by over a quarter at 17 of 48 sites of Ni and 12 of 44 of Ir, against 4% of all others.", "At Ni1 and Ni2, a coarser mesh of k-points may change the gradient by up to a quarter, or by 0.04 × 10²¹ V/m² where it is small.", "The gradients are those of the magnetic state, whose order, uneven filling of the orbitals or slight distortion can give a site a gradient or an asymmetry that the structure's symmetry forbids. Where it makes a site's atoms differ, the largest is given. Vzz runs from −3.21 to −2.83 at In and from +4.36 to +5.86 at Ce. An NQR line leaves out the hyperfine field of that order, which would split it.", "The remaining notes are on the crystal's structure and ground state.", "The magnetic order is undecided, since the lowest states are too close to rank with confidence. Only some starts reach its moments, and DFT often gives such a metal moments that the real one lacks, so this one's may not be real.", "In its magnetic order, a distortion shifts atoms by up to 0.03 Å, which is averaged out in the structure that is given."]}, "run_times": {"this_property": ["Our DFT code, r²SCAN single point with electric field gradients, with its SCF unconverged, 2 runs (18 atoms, spin-polarised): 6.7 min (240 k-points) and 10 min (504 k-points) on 16 vCPUs (AMD EPYC).", "Our DFT code, r²SCAN single point with electric field gradients (18 atoms, 504 k-points, spin-polarised): 15 min on 32 vCPUs (AMD EPYC).", "Our DFT code, r²SCAN single point with electric field gradients (18 atoms, 240 k-points, spin-polarised): 20 min on 16 vCPUs (AMD EPYC).", "Our DFT code, r²SCAN single point (18 atoms, 288 k-points, spin-polarised): 36 min on 16 vCPUs (AMD EPYC).", "Together these used 27 vCPU-hours."]}}